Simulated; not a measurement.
{"formula": "Cs4Pb9", "space_group": "P2_1/c", "property": "electric field gradients and quadrupole couplings", "method": {"name": "r²SCAN", "program": "dft", "known_error": "In our tests on 74 crystals, 83 quadrupole couplings of various elements lay typically 10% from the measured ones, and within 25% four times in five, though small ones can be far off."}, "notes": ["The gradients are for atoms at rest. Vzz is the tensor's principal value of largest size. A coupling is the size of eQVzz/h, for the isotope's tabulated quadrupole moment Q (Stone, IAEA, INDC(NDS)-0833, 2021). A site's number counts its element's sites in the structure's order.", "Spin–orbit coupling is left out, which can move the gradients at and beside Pb. In our tests it moved some heavy elements' by next to nothing, and Bi's in Bi₂Se₃ by over half.", "The remaining notes are on the crystal's structure and ground state.", "With spin–orbit coupling a gap in r²SCAN is usually too narrow, so it needn't be nearer the real one than the gap without."], "caution": "Some of these results are doubtful; see the notes after them.", "structure": {"cell": {"a": 10.199, "b": 15.2, "c": 17.562, "beta": 115.15}, "sites": [["Cs", "4e", 0.1363, 0.2331, 0.1193], ["Cs", "4e", 0.2343, 0.573, 0.3405], ["Cs", "4e", 0.2802, 0.55, 0.0186], ["Cs", "4e", 0.3008, 0.229, 0.9058], ["Pb", "4e", 0.0392, 0.5778, 0.5977], ["Pb", "4e", 0.1016, 0.6563, 0.776], ["Pb", "4e", 0.1031, 0.7174, 0.1351], ["Pb", "4e", 0.2917, 0.6845, 0.5608], ["Pb", "4e", 0.2954, 0.0066, 0.2772], ["Pb", "4e", 0.3177, 0.0136, 0.1034], ["Pb", "4e", 0.4383, 0.6729, 0.8704], ["Pb", "4e", 0.4439, 0.7051, 0.2269], ["Pb", "4e", 0.4493, 0.0977, 0.7563]], "relaxed_in": "r²SCAN", "starting_structure": "a measured one from the Crystallography Open Database"}, "values": {"sites": {"Cs1": {"Vzz_1e21_V_per_m2": 5.75, "asymmetry": 0.42, "Vzz_axis": "at 84° to its shortest bond (to Pb)", "isotope": "133Cs", "quadrupole_coupling_size_MHz": 0.477, "highest_NQR_line_MHz": 0.1}, "Cs2": {"Vzz_1e21_V_per_m2": 3.48, "asymmetry": 0.79, "Vzz_axis": "at 55° to its shortest bond (to Pb)", "isotope": "133Cs", "quadrupole_coupling_size_MHz": 0.289, "highest_NQR_line_MHz": 0.058}, "Cs3": {"Vzz_1e21_V_per_m2": 4.33, "asymmetry": 0.62, "isotope": "133Cs", "quadrupole_coupling_size_MHz": 0.359, "highest_NQR_line_MHz": 0.074}, "Cs4": {"Vzz_1e21_V_per_m2": -5.48, "asymmetry": 0.77, "Vzz_axis": "at 20° to its shortest bond (to Pb)", "isotope": "133Cs", "quadrupole_coupling_size_MHz": 0.455, "highest_NQR_line_MHz": 0.091}, "Pb1": {"Vzz_1e21_V_per_m2": -10.2, "asymmetry": 0.71}, "Pb2": {"Vzz_1e21_V_per_m2": 12.6, "asymmetry": 0.92}, "Pb3": {"Vzz_1e21_V_per_m2": -16.9, "asymmetry": 0.09}, "Pb4": {"Vzz_1e21_V_per_m2": 15.2, "asymmetry": 0.42}, "Pb5": {"Vzz_1e21_V_per_m2": -11.9, "asymmetry": 0.95}, "Pb6": {"Vzz_1e21_V_per_m2": -15.7, "asymmetry": 0.84}, "Pb7": {"Vzz_1e21_V_per_m2": -20.6, "asymmetry": 0.16}, "Pb8": {"Vzz_1e21_V_per_m2": -17.2, "asymmetry": 0.2}, "Pb9": {"Vzz_1e21_V_per_m2": 18.2, "asymmetry": 0.32}}}, "ground_state": {"method": "r²SCAN", "program": "dft", "energy_above_hull_meV_per_atom": 0, "magnetic_order": "none"}, "notes_on_the_results": {"notes": ["We haven't compared a gradient at Pb1, Pb2, Pb3, Pb4, Pb5, Pb6, Pb7, Pb8 and Pb9 with measurement, so the known error doesn't cover it.", "Where the asymmetry is near 1, Vzz's sign and axis say little.", "The remaining notes are on the crystal's structure and ground state.", "Its volume ends 6% larger than in the measured structure from which it began, which is beyond the usual error.", "The ground state's band edges weren't searched for again with spin–orbit coupling, so its gap with that may be too wide.", "Spin–orbit coupling narrows the gap in r²SCAN little, if at all. In our tests on such compounds of Pb, Bi or Po, that gap was typically 20 to 30% narrower than HSE06's, which may itself be too wide."]}, "run_times": {"this_property": ["r²SCAN single point with electric field gradients (52 atoms, 20 k-points): 2.5 min on 16 vCPUs (Intel Xeon)."]}}